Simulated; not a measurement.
{"formula": "BaTi2O5", "space_group": "C2/m", "property": "a calculation that gave no result", "of": {"calculation": "a search for hops in a learned potential", "settings": {"ion": "O", "by": "interstitial"}}, "method": {"name": "a search for hops in a learned potential, for the crystal as relaxed in r²SCAN", "program": "UPET 0.3.1, and the DFT code"}, "notes": ["The remaining notes are on the crystal's structure and ground state.", "A measured crystal that otherwise matches it is reported with a distortion to a lower symmetry, which the calculated one lacks.", "A real form can lie above another if it is made at high pressure or temperature. DFT can also misrank two forms, as r²SCAN puts rutile above anatase, and hcp Co above bcc.", "The gap in r²SCAN is typically 20 to 30% too narrow, by our tests."], "caution": "The crystal's structure or ground state is in some doubt; see the notes after the results.", "structure": {"cell": {"a": 16.938, "b": 3.885, "c": 9.525, "beta": 103.04}, "sites": [["Ba", "2a", 0, 0, 0], ["Ba", "4i", 0.1311, 0, 0.4843], ["Ti", "4i", 0.2945, 0, 0.1267], ["Ti", "4i", 0.3331, 0, 0.8031], ["Ti", "4i", 0.4617, 0, 0.2907], ["O", "2d", 0, 0.5, 0.5], ["O", "4i", 0.0344, 0, 0.7085], ["O", "4i", 0.1756, 0, 0.1619], ["O", "4i", 0.2353, 0, 0.8996], ["O", "4i", 0.2887, 0, 0.6221], ["O", "4i", 0.3479, 0, 0.3133], ["O", "4i", 0.3923, 0, 0.0747], ["O", "4i", 0.4417, 0, 0.7882]], "relaxed_in": "r²SCAN", "starting_structure": "a calculated one from the Materials Project"}, "ground_state": {"method": "r²SCAN", "program": "dft", "energy_above_hull_meV_per_atom": 8, "magnetic_order": "none"}, "notes_on_the_results": {"notes": ["No barrier is given for interstitial O, since the learned potential PET-MAD lets the extra O bond to another, as a neutral atom would and an ion wouldn't, so it may have missed the ion's own hops. So DFT had no sound path to calculate. The search ran in the learned potential PET-MAD, in a supercell of 72 atoms that repeats every 9.5 Å, with the crystal's lattice held. The interstitial and its saddles were then relaxed again in a cell of 288 atoms (15.1 Å), whose energies are given. The potential has no notion of charge. In PET-MAD the perfect supercell is slightly unstable: relaxed from small random shifts, its atoms end up to 0.11 Å from their sites, and its energy falls by 2.0 meV per atom, or 0.14 eV in all. The hops are those of the distorted supercell, with one of each kind standing for the rest. The interstitial can rest in several forms. Form A is at (0.10, 0.32, 0.89), with 2 Ti at 2.02 to 2.08 Å and 1 O at 1.46 Å. Form B, which is 0.04 eV higher, is at (0.05, 0.50, 0.44), with 1 Ti at 1.91 Å and 1 O at 1.44 Å. Form C, which is as low, is at (0.50, 0.16, 0.45), with 1 Ti at 1.93 Å and 1 O at 1.44 Å. Form D, which is 0.21 eV higher, is at (0.48, 0.44, 0.37), with 1 Ti at 1.91 Å and 1 O at 1.45 Å. Form E, which is 0.21 eV higher, is at (0.06, 0.00, 0.79), with 1 Ti at 1.96 Å and 1 O at 1.44 Å. Form F is 0.28 eV higher, G is 0.43 eV higher and H is 0.43 eV higher. Energies are counted from the interstitial's lowest form. The interstitial's lowest hops are one from form B to form B, in which 2 atoms move together, by 1.04 and 1.04 Å, with its saddle at 0.05 eV; one from form C to form C, in which 2 atoms move together, by 0.80 and 0.80 Å, at 0.12 eV (0.27 in the smaller cell); one from form C to form B, in which 2 atoms move together, by 1.04 and 0.80 Å, at 0.12 eV (0.28 in the smaller cell); one from form A to form A, in which 2 atoms move together, by 0.79 and 0.79 Å, at 0.21 eV; one from form B to form E, in which 2 atoms move together, by 2.65 and 0.85 Å, at 0.21 eV. Of 80 candidate hops, 20 were followed to a saddle. As the potential relaxes them, without DFT, the hops that it followed to a saddle cross the crystal along b at 0.21 eV. That figure doesn't count as a value. Every barrier, place, length and energy here, but the perfect crystal's, comes from structures that the learned potential relaxed and DFT didn't. In the supercell the potential has 0.20 eV for the saddle that limits its own easiest path, and on the same structures, with no atom moved, a second potential, PET-OMat, has 0.18 eV.", "The remaining notes are on the crystal's structure and ground state.", "Another structure of this formula, one from the Materials Project in space group Pnma, lies 6 meV per atom below the crystal."]}, "run_times": {"this_calculation": ["The learned potential PET-MAD, relaxations and nudged elastic bands for an interstitial's hops, then single points of the smaller cell in PET-OMat (73 atoms, at least 20 paths, minima and saddles relaxed again with 289 atoms): 2.0 h on 16 vCPUs (AMD EPYC)."]}}